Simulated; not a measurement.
{"formula": "Cu2CoSnS4", "space_group": "I-42m", "property": "the optical frequencies, with the atoms that move in each", "method": {"name": "lattice dynamics at Γ, starting from the crystal as relaxed in AM05", "program": "VASP 6.6.1", "run_in": "AM05", "as_run": ["VASP calculated the vibrations at Γ from displacements in AM05, for the relaxed crystal, in its magnetic order."], "in_general": "The harmonic frequencies at the zone centre of the primitive cell are calculated in the ground state's own method and magnetic order, for a metal or an insulator. They leave out the longitudinal shift, anharmonicity and the rest of the zone, so they can't show that a crystal is stable. Against 15 or more crystals' measurements, r²SCAN's and HSE06's highest frequency was typically 2 or 3% off, more if soft. Our DFT code gives the force constants, or VASP the forces on displaced atoms, from which our own scripts take them. The scripts impose the crystal's symmetry and the acoustic sum rule, and find the modes.", "caveats": ["The ground state's runs didn't search the filling of the open d or f shell, so a state of lower energy, perhaps with a gap, may have been missed."]}, "notes": ["VASP calculated the vibrations at Γ from displacements in AM05, for the relaxed crystal, in its magnetic order."], "structure": {"cell": {"a": 5.324, "c": 10.553}, "sites": [["Cu", "4d", 0, 0.5, 0.25], ["Co", "2a", 0, 0, 0], ["Sn", "2b", 0, 0, 0.5], ["S", "8i", 0.2269, 0.2269, 0.1315]], "relaxed_in": "AM05", "starting_structure": "a measured one from the Crystallography Open Database"}, "values": {"lowest_optical_vibration_at_Γ_in_cm⁻¹": 81, "highest_vibration_at_Γ_without_the_longitudinal_shift_in_cm⁻¹": 330}, "notes_on_the_results": {"notes": ["Optical vibrations at Γ in cm⁻¹, each with the element that has the largest share of its kinetic energy: 81 (×2, 45% Cu), 91 (88% Cu), 103 (×2, 44% Cu), 104 (52% Sn), 168 (64% Cu), 171 (×2, 53% Cu), 247 (100% S), 267 (×2, 73% S), 284 (100% S), 303 (×2, 83% S), 304 (88% S), 308 (75% S), 317 (100% S), 328 (67% S), 330 (×2, 73% S).", "Each element's frequency in cm⁻¹, if one of its atoms moved in every primitive cell, all in step, with the other atoms held, as a root mean square over sites and directions: Cu 146, Co 207, Sn 150 and S 273. The root mean square of all the frequencies at Γ, with the three acoustic ones as zero, is 226 cm⁻¹."]}, "run_times": {"this_calculation": ["VASP, AM05 forces in one displaced cell for Γ phonons, 16 runs (16 atoms, 294 k-points, spin-polarised): 8.9 to 63 min each on 16 vCPUs, summing to 6.9 h."]}}